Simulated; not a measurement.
{"formula": "La3Mg7Rh4", "space_group": "C2/m", "property": "plasma frequency and Fermi velocity", "method": {"name": "r²SCAN", "program": "The DFT code and BoltzTraP2 26.3.1", "known_error": "In our tests on 28 metals, its plasma frequencies missed the measured ones by 13% in the median and were mostly too high, most of all in the magnets Fe and FeSn, at 1.7 and 2.6 times the measured."}, "notes": ["BoltzTraP2 interpolated the bands from 3989 irreducible k-points. The sums over the Fermi surface are at 300 K, without spin–orbit coupling. The plasma frequency is Drude's, unscreened. All electrons are taken to have one mean free path λ, which isn't calculated. Correlations that make electrons heavier are left out."], "values": {"plasma_frequency_eV": 3.05, "rms_fermi_velocity_1e5_m_per_s": 4.06, "resistivity_times_mean_free_path_1e-16_ohm_m2": 23.0, "lowest_plasma_frequency_eV": 2.53, "highest_plasma_frequency_eV": 3.46, "resistivity_times_mean_free_path_along_best_axis_1e-16_ohm_m2": 17.9, "resistivity_times_mean_free_path_along_worst_axis_1e-16_ohm_m2": 31.6}, "structure": {"cell": {"a": 16.227, "b": 4.222, "c": 10.668, "beta": 123.79}, "sites": [["La", "2a", 0, 0, 0], ["La", "4i", 0.2991, 0, 0.2791], ["Mg", "2c", 0, 0, 0.5], ["Mg", "4i", 0.1691, 0, 0.4287], ["Mg", "4i", 0.3208, 0, 0.9937], ["Mg", "4i", 0.4851, 0, 0.7126], ["Rh", "4i", 0.1062, 0, 0.8067], ["Rh", "4i", 0.3291, 0, 0.7363]], "relaxed_in": "r²SCAN", "starting_structure": "a calculated one from the Alexandria database"}, "ground_state": {"method": "r²SCAN", "program": "dft", "energy_above_hull_meV_per_atom": 30, "magnetic_order": "none"}, "notes_on_the_results": {"notes": ["The plasma frequency is 3.46 eV along b, 3.08 normal to the bc plane and 2.53 along c, with a root mean square of 3.05. On their own k-mesh, these sums have 0.47 states per eV and atom at the Fermi level.", "The resistivity times λ is 17.9 × 10⁻¹⁶ Ω m² along b, 23.3 normal to the bc plane and 31.6 along c, with a harmonic mean of 23.0."]}, "run_times": {"this_property": ["r²SCAN single point with band energies, 13 runs (14 atoms, 160 k-points): from 15 s (bands at 85 k-points) to 58 s (bands at 997 k-points) on 16 vCPUs (AMD EPYC), summing to 8.2 min.", "BoltzTraP2, band interpolation and Boltzmann transport, 4 runs (14 atoms, 8 bands): from 2 s (85 irreducible k-points) to 10 s (1,453 irreducible k-points) on 4 vCPUs (AMD EPYC), summing to 19 s.", "BoltzTraP2, band interpolation and Boltzmann transport (14 atoms, 8 bands, 3,989 irreducible k-points): 48 s on 32 vCPUs (AMD EPYC).", "Together these used 2.6 vCPU-hours."]}}